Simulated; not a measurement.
{"formula": "CsRbSiTe3", "space_group": "C2/m", "property": "Bader charges", "method": {"name": "r²SCAN+rVV10, with Bader's analysis of the density", "program": "our DFT code", "known_error": "In our tests on over 100 crystals, our DFT code's and VASP's mean charges of an element differed by 0.01 e in the median, and by about 0.3 e at most, in perchlorates, where our DFT code's match a calculation with all the electrons."}, "notes": ["Sites are numbered by element in the order of the structure's list, and are given only where an element's atoms differ by 0.05 e or more.", "A Bader charge is not an oxidation state: in a salt it's usually smaller, and in an alloy it also counts how the atoms share the space.", "Our own script averages the atoms' charges, and gives any maximum of the density on a bond between two like atoms of a non-metal or metalloid to those atoms.", "The values leave out spin–orbit coupling.", "The remaining notes are on the crystal's structure and ground state.", "Without spin–orbit coupling, a narrow gap in r²SCAN+rVV10 of a compound of Sb, Te, Hg or Tl can be too wide as well as too narrow."], "values": {"mean_charges_e": {"Cs": 0.78, "Rb": 0.8, "Si": 0.97, "Te": -0.85}, "charges_of_unlike_sites_e": {"Te1": -0.73, "Te2": -0.89, "Te3": -0.94}, "mean_basin_volumes_Å3": {"Cs": 41.7, "Rb": 30.9, "Si": 16.3, "Te": 54.1}}, "structure": {"cell": {"a": 14.75, "b": 7.671, "c": 10.776, "beta": 124.48}, "sites": [["Cs", "4i", 0.2, 0, 0.8264], ["Rb", "4i", 0.4115, 0, 0.6329], ["Si", "4i", 0.1196, 0, 0.187], ["Te", "4g", 0, 0.2462, 0], ["Te", "4i", 0.1112, 0, 0.4082], ["Te", "4i", 0.305, 0, 0.2392]], "relaxed_in": "r²SCAN+rVV10", "starting_structure": "a calculated one from the Open Quantum Materials Database"}, "ground_state": {"method": "r²SCAN+rVV10", "program": "our DFT code", "energy_above_hull_meV_per_atom": 6, "magnetic_order": "none"}, "run_times": {"this_property": ["Our DFT code, r²SCAN+rVV10 single point with Bader charges (12 atoms, 96 k-points): 9 s on 16 vCPUs (AMD EPYC)."]}}